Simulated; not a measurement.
{"material": "amorphous Si₈₁Y₁₉ oxynitride with 77% N", "family": "silicate glasses and oxynitrides", "design": {"base": "Si", "second": "Y", "second_percent": 19, "third": null, "third_percent": 0, "fourth": null, "fourth_percent": 0, "nitrogen": 77}, "nominal_atomic_percent": {"N": 44.59, "O": 13.32, "Si": 34.1, "Y": 8.0}, "method": "One cell of this glass, which learned potentials quenched from the melt and DFT then relaxed. One cell's values scatter about the glass's. Springs kept the hot anions from pairing. So fast a quench leaves more disorder than a real glass has, and the composition may really crystallise or unmix. VASP then calculated the cells in r²SCAN+rVV10 at one k-point, without spin. A cell counts as relaxed if no force is over 0.15 eV/Å. A learned potential proposes how the ions follow a strain or a field, and directions in which it slides are pinned. That can leave one cell's modulus a fifth too high. The moduli are Voigt's averages, an upper bound. Neighbours are counted within 1.32 times the cation's usual distance to its three nearest anions, and their means are over the cations. The mean bond length averages each kind of bond's median. The formation energy is from the elements' crystals and molecules, whose runs had their own cutoff and k-meshes, with no correction. The electrons' responses are plain r²SCAN's. The spectrum is of independent electrons on a finer mesh, with the empty bands raised by HSE06's shift. Tauc's line is fitted where α is 30,000 to 200,000 per cm, and no gap is given where it ends well below the cells' lowest transitions. The index is at 633 nm, from ε∞ in a finite field, with that spectrum's dispersion.", "check_against_measurements": {"summary": "Against measurements on dense films and bulk glasses of oxides and oxynitrides, this method's mean error, and its root-mean-square error in a change, were: density 1% low and 5% (45 cases); Young's modulus 18% low and 21% (29 cases); index 1% high and 3% (34 cases); dielectric constant κ 3% low and 37% (76 cases); Tauc gap 13% low and 23% (31 cases, and 1 with no value). Over amorphous materials of all sorts, they were 1% high and 2% for 50 bond lengths, and 1% high and 13% for 53 coordination numbers. No formation energy or thermal conductivity was compared.", "properties": {"density": {"bar": "met", "least_change_taken_as_resolved": "12%"}, "Young's modulus": {"bar": "missed, with an error in a change of 21% (23% among films), against a bar of 11% and 64% for predicting no change", "least_change_taken_as_resolved": "26%"}, "refractive index": {"bar": "missed, with an error in a change of 4.1% among films, against a bar of 3.5% and 19% for predicting no change", "least_change_taken_as_resolved": "7%"}, "dielectric constant κ": {"bar": "missed, with an error in a change of 37% (45% among films), against a bar of 15% and 90% for predicting no change", "least_change_taken_as_resolved": "45%"}, "Tauc gap": {"bar": "missed, with an error in a change of 23%, against a bar of 9% and 39% for predicting no change", "least_change_taken_as_resolved": "26%"}, "mean bond length": {"bar": "missed, with an error in a change of 2.7% among films, against a bar of 2% and 22% for predicting no change", "least_change_taken_as_resolved": "4%"}, "mean coordination number": {"bar": "missed, with an error in a change of 13% (15% among films), against a bar of 10% and 69% for predicting no change", "least_change_taken_as_resolved": "17%"}}}, "atoms_in_the_cell": {"N": 44, "O": 14, "Si": 34, "Y": 8}, "density_g_per_cm3": 3.55, "youngs_modulus_gpa": 200.066, "mean_coordination": 4.452, "mean_bond_length_angstrom": 1.918, "formation_energy_ev_per_atom": -1.679, "static_dielectric_constant": 10.924, "refractive_index": 2.023, "tauc_gap_ev": 4.343, "bulk_modulus_gpa": 146.298, "shear_modulus_gpa": 78.638, "electronic_dielectric_constant": 3.967, "hse06_gap_between_levels_at_gamma_ev": 3.87, "failures": [], "structure_from_the_learned_potential": {"cubic_cell_side_angstrom": 10.549, "positions_angstrom": {"N": [[9.362, 3.007, 6.384], [7.409, 5.583, 0.949], [7.479, 3.872, 3.065], [3.34, 1.858, 9.28], [8.213, 6.91, 9.041], [1.889, 4.455, 5.688], [8.982, 1.593, 2.364], [8.353, 7.474, 4.313], [3.811, 6.399, 10.397], [3.655, 9.329, 0.639], [5.544, 5.369, 3.544], [0.835, 10.335, 8.642], [7.475, 10.513, 3.991], [5.041, 10.054, 7.086], [2.399, 4.062, 0.262], [2.468, 0.732, 2.14], [6.063, 8.036, 0.067], [3.198, 6.791, 4.946], [5.054, 3.837, 1.177], [2.442, 5.993, 7.761], [4.938, 0.611, 3.201], [9.517, 9.411, 2.929], [0.705, 9.579, 0.744], [3.089, 2.518, 4.022], [9.821, 4.231, 1.748], [7.575, 5.371, 5.607], [4.403, 7.372, 7.565], [6.002, 1.808, 8.758], [4.497, 4.421, 8.909], [9.114, 2.225, 8.724], [7.363, 9.767, 8.918], [9.639, 8.743, 7.38], [6.784, 0.325, 1.026], [10.167, 5.21, 7.527], [10.345, 3.347, 3.969], [7.092, 8.024, 6.869], [5.622, 7.699, 5.039], [0.511, 7.323, 9.299], [7.784, 2.958, 0.215], [10.074, 0.659, 4.931], [0.897, 1.861, 0.125], [3.975, 2.423, 6.69], [1.173, 3.411, 8.284], [8.451, 8.446, 0.622]], "O": [[10.365, 7.135, 1.796], [2.822, 10.464, 4.936], [9.208, 0.392, 10.542], [7.353, 4.015, 8.015], [1.967, 8.653, 2.822], [1.865, 8.516, 6.907], [6.677, 3.17, 5.509], [0.63, 6.719, 4.824], [4.359, 7.289, 2.342], [1.779, 5.276, 2.943], [1.353, 1.977, 6.063], [7.308, 0.732, 6.735], [6.576, 8.758, 2.602], [9.729, 5.053, 9.999]], "Si": [[7.508, 7.055, 0.089], [8.24, 1.388, 0.841], [7.522, 2.71, 9.044], [7.958, 8.828, 3.505], [1.329, 4.834, 7.297], [0.333, 0.357, 10.242], [8.686, 4.434, 0.554], [9.109, 0.407, 3.58], [8.157, 8.354, 8.091], [2.714, 2.934, 5.593], [3.263, 0.871, 3.629], [7.151, 9.426, 0.068], [7.232, 7.077, 5.472], [1.908, 5.73, 4.493], [4.482, 7.834, 0.749], [4.652, 6.853, 3.906], [6.673, 4.48, 4.434], [4.041, 4.586, 0.095], [2.945, 7.196, 6.657], [1.909, 2.777, 9.731], [0.555, 8.657, 8.241], [6.248, 4.67, 1.998], [6.296, 10.384, 2.696], [9.799, 6.255, 8.849], [10.465, 2.305, 5.255], [7.886, 3.92, 6.477], [10.021, 3.438, 7.988], [6.349, 0.251, 7.97], [9.956, 8.677, 1.408], [4.467, 2.756, 8.326], [5.456, 8.391, 6.679], [3.935, 6.06, 8.634], [9.089, 3.204, 2.859], [2.232, 9.66, 1.578]], "Y": [[9.394, 0.492, 7.272], [9.708, 5.859, 3.49], [1.391, 6.137, 0.618], [0.962, 9.013, 4.597], [5.649, 1.187, 5.337], [2.767, 0.368, 7.341], [4.356, 1.094, 0.702], [1.471, 2.96, 2.201]]}}, "structure_relaxed_by_dft": {"cubic_cell_side_angstrom": 10.544, "positions_angstrom": {"N": [[9.348, 2.997, 6.387], [7.404, 5.574, 0.943], [7.468, 3.869, 3.067], [3.347, 1.868, 9.274], [8.216, 6.907, 9.037], [1.893, 4.453, 5.682], [8.97, 1.59, 2.371], [8.322, 7.448, 4.281], [3.819, 6.395, 10.389], [3.655, 9.322, 0.641], [5.538, 5.368, 3.542], [0.83, 10.331, 8.639], [7.472, 10.502, 3.99], [5.028, 10.057, 7.087], [2.39, 4.07, 0.257], [2.455, 0.723, 2.14], [6.063, 8.032, 0.071], [3.198, 6.796, 4.944], [5.054, 3.821, 1.171], [2.446, 5.987, 7.753], [4.938, 0.626, 3.185], [9.516, 9.404, 2.936], [0.703, 9.567, 0.738], [3.09, 2.516, 4.017], [9.812, 4.223, 1.75], [7.552, 5.368, 5.614], [4.406, 7.373, 7.559], [6.004, 1.807, 8.757], [4.498, 4.425, 8.904], [9.111, 2.217, 8.731], [7.36, 9.763, 8.911], [9.638, 8.728, 7.37], [6.778, 0.33, 1.025], [10.164, 5.199, 7.523], [10.34, 3.342, 3.973], [7.091, 8.027, 6.859], [5.614, 7.702, 5.033], [0.519, 7.316, 9.292], [7.785, 2.955, 0.215], [10.08, 0.652, 4.935], [0.907, 1.854, 0.128], [3.983, 2.44, 6.681], [1.176, 3.4, 8.275], [8.447, 8.438, 0.629]], "O": [[10.35, 7.126, 1.805], [2.835, 10.46, 4.928], [9.202, 0.39, 0.003], [7.354, 4.017, 8.023], [1.961, 8.631, 2.811], [1.866, 8.518, 6.911], [6.677, 3.16, 5.504], [0.631, 6.718, 4.841], [4.353, 7.279, 2.332], [1.775, 5.279, 2.946], [1.362, 1.975, 6.06], [7.3, 0.726, 6.719], [6.555, 8.758, 2.595], [9.731, 5.057, 9.995]], "Si": [[7.504, 7.048, 0.084], [8.236, 1.388, 0.848], [7.521, 2.705, 9.045], [7.944, 8.821, 3.493], [1.331, 4.829, 7.292], [0.331, 0.356, 10.237], [8.688, 4.433, 0.548], [9.104, 0.405, 3.587], [8.153, 8.346, 8.085], [2.721, 2.939, 5.587], [3.26, 0.873, 3.617], [7.154, 9.425, 0.07], [7.219, 7.078, 5.463], [1.913, 5.73, 4.5], [4.482, 7.828, 0.74], [4.646, 6.853, 3.899], [6.666, 4.477, 4.433], [4.036, 4.582, 0.095], [2.943, 7.198, 6.655], [1.913, 2.777, 9.724], [0.555, 8.649, 8.239], [6.244, 4.663, 1.993], [6.294, 10.387, 2.694], [9.801, 6.253, 8.836], [10.46, 2.305, 5.26], [7.88, 3.921, 6.481], [10.018, 3.429, 7.995], [6.342, 0.248, 7.966], [9.949, 8.674, 1.414], [4.474, 2.762, 8.318], [5.454, 8.398, 6.676], [3.939, 6.063, 8.627], [9.082, 3.2, 2.866], [2.228, 9.649, 1.571]], "Y": [[9.377, 0.49, 7.256], [9.708, 5.859, 3.496], [1.399, 6.155, 0.643], [0.979, 9.011, 4.599], [5.624, 1.184, 5.335], [2.741, 0.388, 7.344], [4.365, 1.105, 0.705], [1.47, 2.968, 2.191]]}}, "run_times": ["melt and quench on the learned potential PET-MAD-S 1.6 (with VASP's single points, to correct its pressure), 6 runs (100 to 102 atoms): 5,877 to 6,964 s each on 4 vCPUs (AMD EPYC).", "r²SCAN+rVV10 relaxation in VASP, 6 runs (100 to 102 atoms): 246 to 10,590 s each on 16 vCPUs (AMD EPYC).", "r²SCAN response to a field in VASP, with no result: 817 s on 16 vCPUs (AMD EPYC).", "r²SCAN+rVV10 elastic constants in VASP, 6 runs (100 to 102 atoms): 525 to 10,661 s each on 16 vCPUs (AMD EPYC, Intel Xeon).", "HSE06 levels in VASP, 4 runs (100 to 102 atoms): 175 to 1,946 s each on 16 vCPUs (AMD EPYC).", "r²SCAN optical spectrum in VASP, 4 runs (100 to 102 atoms): 396 to 1,347 s each on 16 vCPUs (AMD EPYC).", "r²SCAN response to a field in VASP, 3 runs (100 to 102 atoms): 668 to 1,153 s each on 16 vCPUs (AMD EPYC, Intel Xeon).", "r²SCAN+rVV10 force constants in VASP, 3 runs (100 to 102 atoms): 470 to 1,058 s each on 16 vCPUs (AMD EPYC)."]}